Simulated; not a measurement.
{"title": "The residual resistivity of Ta (bcc) with Sn on sites of Ta, 12.0 for each 100 of all its sites", "composition, at.%": {"Ta": 88.0, "Sn": 12.0}, "the perfect crystal": "Ta (bcc), Im-3m (229)", "series": ["The residual resistivity of Ta (bcc) with Sn on sites of Ta", "The residual resistivity of Ta (bcc) with defects, about 12 for each 100 of all the crystal's sites", "The residual resistivity of metals with Sn on sites of the host, about 12 for each 100 of all the crystal's sites"], "method": "The Kubo–Greenwood formula, summed by our own script on the levels and velocities of plane-wave PAW DFT in VASP 6.6.1, in r²SCAN, PBEsol and LDA, all on structures that PBEsol relaxed at 400 eV on 2×2×2 k-points. Each method has one self-consistent run on each cell, on 8 other inequivalent k-points, at 400 eV, with a Gaussian smearing of 0.1 eV and the PBE PAW datasets Sn and Ta. The runs have no spin, and no moments were tried. A periodic cell conducts perfectly by itself, so each one's conductivity, as a mean over directions, was summed with an added scattering rate η of 0.1 to 0.5 eV (a Lorentzian's half width), and fitted to 1/(ρ + aη) + cη. The result is the cells' mean ρ, and the extrapolation is our own. The atoms are at rest, so it leaves out phonons, as well as grain boundaries, surfaces, spin–orbit coupling and localisation beyond the cell.", "structures found by": "Three supercells of different shapes each had 200 Ta sites. In each, 24 random Ta atoms were replaced by Sn. Each cell was shaken and relaxed on the learned potential PET-MAD, and PBEsol then relaxed its atoms and its cell. The disorder is frozen in, and wasn't annealed. We didn't calculate whether the crystal would hold so much, or would hold it in this form, so a real film may instead have other defects, clusters or a second phase.", "our tests": "We compared about 680 of our results with about 3 defects for each 100 sites, in PBEsol, with the dilute limit by another method and program, which they needn't match exactly. In hosts with ample carriers, about 530 defects with no spin gave a median of 0.99 times that limit, with four fifths between 0.78 and 1.22 times, and all between 0.3 and 2.5. Another 70 weak scatterers, whose limit is under 5 µΩ·cm, gave 0.8 to 2.3 times, and 34 that were run with spin 0.2 to 1.9. In semimetals and other hosts with few carriers, 46 gave 0.1 to 3.3 times. That leaves out the cases that we call unresolved and ten whose guests lay in another place, and no larger amount was compared. The functionals share these errors, so their spread is no bound on them.", "lab check": "This method narrowly passed its lab check on crystals. r²SCAN (or PBEsol, for three with moments) was off by a factor of 1.32 on average, where our limit for passing is 1.35, against the measured residual resistivities of 21 crystals with 2 to 26% of vacancies or solutes. It gave 0.6 to 1.3 times the measured value, but 3.5 times for one nitride whose perfect crystal is unstable. It put in the right order all ten pairs that differ only in amount, and whose measured values differ by over 20%. None had interstitials or exchanged atoms, and none was of NiAl, TiN, Ru, Mo, Rh or Ir.", "results": {"r²SCAN": {"the residual resistivity, in µΩ·cm": 83.0, "the same from each cell alone, µΩ·cm": [91.4, 85.8, 71.9], "the same from η of 0.2 to 0.6 eV, µΩ·cm": 83.4, "the same for the perfect crystal, which should give zero, µΩ·cm": 0.0, "states at the Fermi level, per eV and atom": 0.9, "the perfect crystal's states there": 1.2}, "PBEsol": {"the residual resistivity, in µΩ·cm": 78.9, "the same from each cell alone, µΩ·cm": [86.9, 81.4, 68.3], "the same from η of 0.2 to 0.6 eV, µΩ·cm": 79.2, "the same for the perfect crystal, which should give zero, µΩ·cm": 0.0, "states at the Fermi level, per eV and atom": 0.96, "the perfect crystal's states there": 1.3}, "LDA": {"the residual resistivity, in µΩ·cm": 77.2, "the same from each cell alone, µΩ·cm": [84.9, 79.8, 66.9], "the same from η of 0.2 to 0.6 eV, µΩ·cm": 77.4, "the same for the perfect crystal, which should give zero, µΩ·cm": 0.0, "states at the Fermi level, per eV and atom": 0.95, "the perfect crystal's states there": 1.3}}, "the methods' range, as % of their mean": 7, "the resistivity over the number of defects for each 100 of all the sites, µΩ·cm": {"r²SCAN": 6.9, "PBEsol": 6.6, "LDA": 6.4}, "each element's rough share of the states at the Fermi level within the atoms' spheres, in r²SCAN, %": {"Ta": 97, "Sn": 3}, "the relaxed cells, in PBEsol": {"density, g/cm³": 16.1, "the perfect crystal's density, g/cm³": 17.1, "swelling over the perfect crystal with as many sites, % by volume (unsure by 0.5 points or more)": 2.3, "the largest principal strain of any cell against the perfect crystal, at equal volumes, % (unsure by up to 2 points)": 0.5, "rms move of the atoms from their sites, Å": 0.09, "shortest and typical distance from an atom of the first element to the nearest of the second, Å": {"Sn–Sn": [2.92, 3.28], "Sn–Ta": [2.79, 2.85], "Ta–Ta": [2.7, 2.78]}}, "the first cell": {"vectors, Å": [[-3.299, -6.572, -13.257], [3.292, -13.149, 6.632], [-14.8, -1.646, 4.961]], "atoms, Å": [["Sn", -1.63, -14.89, -8.34], ["Sn", -13.13, -13.09, -6.54], ["Sn", -13.14, -19.76, 0.17], ["Sn", -9.81, -16.42, -3.16], ["Sn", -14.7, -14.74, -1.68], ["Sn", -9.88, -9.86, -6.66], ["Sn", -1.78, -8.27, -8.32], ["Sn", -0.01, -13.15, -3.31], ["Sn", -6.56, -16.46, 3.31], ["Sn", -0.01, -13.14, 0.1], ["Sn", -14.87, -8.05, -1.71], ["Sn", -13.15, -9.96, -0.09], ["Sn", -3.28, -6.61, -3.44], ["Sn", -3.28, -13.17, 3.33], ["Sn", -13.23, -9.81, 3.33], ["Sn", -11.39, -11.55, 5.07], ["Sn", -3.29, -6.59, 0.07], ["Sn", -6.59, -13.26, 6.61], ["Sn", -10.05, -6.53, 3.16], ["Sn", -6.47, -6.56, 3.28], ["Sn", -1.65, -1.63, -1.67], ["Sn", -9.82, -13.16, 9.85], ["Sn", -6.58, -9.69, 6.49], ["Sn", -1.74, -8.23, 4.96], ["Ta", -9.91, -19.71, -3.32], ["Ta", -8.22, -18.09, -4.97], ["Ta", -6.64, -16.48, -6.56], ["Ta", -6.6, -19.72, -3.3], ["Ta", -5.02, -18.08, -4.95], ["Ta", -3.28, -16.47, -6.58], ["Ta", -1.67, -18.05, -4.97], ["Ta", -14.79, -14.81, -4.98], ["Ta", -14.79, -18.14, -1.62], ["Ta", -13.11, -16.52, -3.35], ["Ta", -11.48, -14.79, -4.88], ["Ta", -9.89, -13.15, -6.67], ["Ta", -8.1, -11.5, -8.28], ["Ta", -6.57, -9.82, -9.95], ["Ta", -4.97, -8.22, -11.6], ["Ta", -11.54, -18.11, -1.6], ["Ta", -8.19, -14.71, -4.96], ["Ta", -6.61, -13.1, -6.57], ["Ta", -4.96, -11.53, -8.3], ["Ta", -3.37, -9.91, -10.01], ["Ta", -8.19, -18.18, -1.58], ["Ta", -6.6, -16.42, -3.31], ["Ta", -4.95, -14.8, -4.95], ["Ta", -3.32, -13.12, -6.6], ["Ta", -1.71, -11.52, -8.34], ["Ta", -4.97, -18.1, -1.67], ["Ta", -3.34, -16.45, -3.33], ["Ta", -1.69, -14.81, -5.01], ["Ta", -0.08, -16.33, -3.27], ["Ta", -16.47, -9.82, -6.59], ["Ta", -14.77, -8.28, -8.27], ["Ta", -14.81, -11.46, -4.93], ["Ta", -13.14, -9.9, -6.61], ["Ta", -11.6, -8.2, -8.36], ["Ta", -13.13, -13.13, -3.37], ["Ta", -11.45, -11.49, -4.86], ["Ta", -8.2, -8.17, -8.35], ["Ta", -6.58, -6.54, -9.97], ["Ta", -13.11, -16.5, -0.02], ["Ta", -11.58, -14.75, -1.59], ["Ta", -9.84, -13.18, -3.29], ["Ta", -8.21, -11.54, -4.91], ["Ta", -6.58, -9.86, -6.62], ["Ta", -4.97, -8.22, -8.26], ["Ta", -3.46, -6.58, -9.93], ["Ta", -11.44, -18.03, 1.69], ["Ta", -9.87, -16.42, 0.01], ["Ta", -8.14, -14.72, -1.55], ["Ta", -6.55, -13.14, -3.27], ["Ta", -4.95, -11.51, -4.94], ["Ta", -3.33, -9.94, -6.6], ["Ta", -8.25, -18.13, 1.56], ["Ta", -6.59, -16.45, -0.02], ["Ta", -4.93, -14.78, -1.64], ["Ta", -3.3, -13.17, -3.34], ["Ta", -1.7, -11.51, -4.99], ["Ta", -3.34, -16.44, -0.03], ["Ta", -1.73, -14.81, -1.62], ["Ta", -0.01, -16.41, -0.01], ["Ta", -14.67, -8.29, -4.93], ["Ta", -13.18, -6.6, -6.62], ["Ta", -14.82, -11.65, -1.71], ["Ta", -13.11, -9.89, -3.27], ["Ta", -11.56, -8.19, -4.91], ["Ta", -9.86, -6.63, -6.63], ["Ta", -13.06, -13.08, 0.05], ["Ta", -11.45, -11.54, -1.75], ["Ta", -9.82, -9.84, -3.29], ["Ta", -8.18, -8.15, -4.92], ["Ta", -6.59, -6.59, -6.66], ["Ta", -4.96, -4.88, -8.28], ["Ta", -13.12, -16.46, 3.33], ["Ta", -11.5, -14.78, 1.67], ["Ta", -9.86, -13.14, 0.0], ["Ta", -8.21, -11.51, -1.65], ["Ta", -6.59, -9.87, -3.32], ["Ta", -5.01, -8.28, -5.04], ["Ta", -3.34, -6.53, -6.61], ["Ta", -9.88, -16.45, 3.3], ["Ta", -8.23, -14.77, 1.6], ["Ta", -6.57, -13.11, 0.02], ["Ta", -4.91, -11.48, -1.66], ["Ta", -3.29, -9.83, -3.34], ["Ta", -1.6, -8.34, -5.06], ["Ta", -4.92, -14.79, 1.54], ["Ta", -3.27, -13.14, 0.01], ["Ta", -1.72, -11.45, -1.63], ["Ta", -0.05, -9.91, -3.32], ["Ta", -1.68, -14.93, 1.68], ["Ta", 1.66, -14.87, 1.7], ["Ta", -16.54, -6.47, -3.41], ["Ta", -13.1, -6.53, -3.34], ["Ta", -11.42, -8.17, -1.69], ["Ta", -9.86, -6.56, -3.33], ["Ta", -8.18, -5.01, -5.03], ["Ta", -13.08, -13.15, 3.3], ["Ta", -11.44, -11.51, 1.68], ["Ta", -9.85, -9.88, 0.0], ["Ta", -8.2, -8.2, -1.65], ["Ta", -6.56, -6.59, -3.31], ["Ta", -5.02, -4.87, -5.02], ["Ta", -11.5, -14.77, 4.99], ["Ta", -9.86, -13.19, 3.28], ["Ta", -8.22, -11.48, 1.68], ["Ta", -6.6, -9.87, -0.03], ["Ta", -4.97, -8.26, -1.67], ["Ta", -1.68, -4.8, -4.99], ["Ta", -9.91, -16.43, 6.59], ["Ta", -8.32, -14.82, 4.93], ["Ta", -6.56, -13.2, 3.35], ["Ta", -5.0, -11.48, 1.64], ["Ta", -3.28, -9.85, -0.02], ["Ta", -1.61, -8.29, -1.69], ["Ta", -4.85, -14.88, 5.03], ["Ta", -1.68, -11.41, 1.67], ["Ta", -0.01, -9.91, 0.04], ["Ta", -1.61, -14.87, 5.01], ["Ta", -0.07, -13.1, 3.31], ["Ta", 1.66, -11.49, 1.75], ["Ta", -14.8, -4.92, -1.69], ["Ta", -14.86, -8.13, 1.59], ["Ta", -13.12, -6.55, 0.01], ["Ta", -11.54, -4.99, -1.62], ["Ta", -11.56, -8.28, 1.55], ["Ta", -9.87, -6.58, -0.01], ["Ta", -8.15, -4.98, -1.59], ["Ta", -6.61, -3.31, -3.32], ["Ta", -9.86, -9.8, 3.27], ["Ta", -8.22, -8.25, 1.59], ["Ta", -6.54, -6.59, 0.03], ["Ta", -4.98, -4.93, -1.67], ["Ta", -3.34, -3.31, -3.33], ["Ta", -11.51, -14.79, 8.19], ["Ta", -9.73, -13.2, 6.7], ["Ta", -8.23, -11.5, 4.9], ["Ta", -6.59, -9.83, 3.35], ["Ta", -4.94, -8.39, 1.64], ["Ta", -1.59, -4.94, -1.67], ["Ta", -8.19, -14.95, 8.31], ["Ta", -4.94, -11.49, 4.98], ["Ta", -3.34, -9.91, 3.28], ["Ta", -1.59, -8.29, 1.7], ["Ta", -0.02, -6.52, 0.08], ["Ta", -3.29, -13.14, 6.63], ["Ta", -1.62, -11.47, 5.03], ["Ta", -0.03, -9.96, 3.27], ["Ta", -0.01, -13.08, 6.67], ["Ta", 1.67, -11.51, 4.95], ["Ta", -14.76, -4.97, 1.64], ["Ta", -13.16, -6.59, 3.3], ["Ta", -11.6, -4.81, 1.56], ["Ta", -9.87, -3.29, -0.04], ["Ta", -13.19, -9.84, 6.62], ["Ta", -11.52, -8.2, 5.03], ["Ta", -8.21, -4.87, 1.59], ["Ta", -6.56, -3.28, 0.0], ["Ta", -11.41, -11.48, 8.16], ["Ta", -9.79, -9.74, 6.63], ["Ta", -8.34, -8.12, 4.84], ["Ta", -4.94, -4.78, 1.65], ["Ta", -3.29, -3.32, 0.02], ["Ta", -8.15, -11.39, 8.22], ["Ta", -4.77, -8.19, 4.93], ["Ta", -3.34, -6.53, 3.21], ["Ta", -1.64, -4.89, 1.67], ["Ta", 0.07, -3.29, 0.04], ["Ta", 0.0, -6.53, 3.3], ["Ta", -13.21, -3.25, 3.32], ["Ta", -13.13, -6.57, 6.63], ["Ta", -11.61, -4.83, 5.0], ["Ta", -9.88, -3.32, 3.31], ["Ta", -8.19, -1.71, 1.72], ["Ta", -8.28, -4.95, 4.88], ["Ta", -6.57, -3.3, 3.34], ["Ta", -4.96, -1.64, 1.66], ["Ta", -0.04, -19.69, -6.55]]}, "run_times": ["relaxations with the learned potential PET-MAD, and not DFT, 4 runs (200 atoms): 29 to 104 s each on 4 vCPUs (AMD EPYC, Intel Xeon).", "PBEsol relaxation, in VASP, 5 runs (200 atoms): 259 to 3,228 s each on 32 vCPUs (AMD EPYC, Intel Xeon).", "r²SCAN single point with optical matrix elements, in VASP, 6 runs (200 atoms): 1,747 to 3,719 s each on 32 vCPUs (AMD EPYC, Intel Xeon).", "PBEsol single point with optical matrix elements, in VASP, 6 runs (200 atoms): 925 to 1,986 s each on 32 vCPUs (AMD EPYC, Intel Xeon).", "LDA single point with optical matrix elements, in VASP, 6 runs (200 atoms): 1,363 to 2,162 s each on 32 vCPUs (AMD EPYC, Intel Xeon)."]}